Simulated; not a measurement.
{"formula": "SrMnGe2S6", "space_group": "C2/c", "property": "magnetocrystalline anisotropy and orbital moments", "method": {"name": "r²SCAN with spin–orbit coupling, in the projected form, by second variation", "program": "dft", "known_error": "On insulators with first-row d³ or high-spin d⁵ ions in our tests, it missed the measured anisotropy by up to 0.35 meV per magnetic atom. On eight of those in the DFT code, second variation missed by up to 0.13 meV, which was half of that crystal's measured value, and gave the wrong sign for one with a tiny anisotropy. r²SCAN has no unique form for spins that can tilt. On 60 random magnets with small cells, in the DFT code but with older PAW data and coarser k-meshes, the spin–orbit part in its multicollinear form, which we trust less, differed from the projected form's by a median of 21%, and had the other sign for 6. In the projected form, second variation came within 10% of self-consistent runs for 56 of the 58 of those that had both."}, "notes": ["The anisotropy is for 0 K, and includes the dipolar energy. We haven't tested the orbital moments against measurements.", "The remaining notes are on the crystal's structure and ground state.", "Without a U, the gap in r²SCAN+rVV10 of a compound with moments on an open d shell can be several times too narrow.", "r²SCAN+rVV10 can choose the wrong magnetic order, or give one to a crystal that really has none."], "caution": "Some of these results are doubtful; see the notes after them.", "values": {"anisotropy_constant_MJ_per_m3": 0.0071, "anisotropy_energy_meV_per_magnetic_atom": 0.011, "easy_axis": "b", "hard_axis": "[0.24 0 1]", "direction_is_clear_of_the_known_error": false, "orbital_moments_μB": {"spins along b": {"Mn": 0.006}, "spins along [1 0 −0.27]": {"Mn": 0.005}}}, "structure": {"cell": {"a": 12.637, "b": 12.204, "c": 6.786, "beta": 109.22}, "sites": [["Sr", "4e", 0, 0.1241, 0.25], ["Mn", "4e", 0, 0.7651, 0.25], ["Ge", "8f", 0.198, 0.4262, 0.2104], ["S", "8f", 0.1171, 0.0793, 0.6883], ["S", "8f", 0.1334, 0.2661, 0.081], ["S", "8f", 0.1324, 0.4345, 0.4862]], "relaxed_in": "r²SCAN+rVV10", "starting_structure": "a calculated one from the Alexandria database"}, "ground_state": {"method": "r²SCAN+rVV10", "program": "dft", "energy_above_hull_meV_per_atom": 109, "magnetic_order": "antiferromagnetic"}, "notes_on_the_results": {"notes": ["In the calculated order, spins are opposed in all of the Mn–Mn pairs at 6.12 Å and in all at 6.66 Å. The real crystal's pattern can be another.", "Spin–orbit coupling is added to the collinear state by second variation. In r²SCAN the spin moments within atomic spheres are Mn ±4.15 μB. Without spin–orbit coupling, and on a rough k-mesh, the gap is about 2.2 eV.", "The easiest direction comes out as b. Spins along [1 0 −0.27] cost 0.0109 meV per magnetic atom more, and along [0.24 0 1], the hardest, 0.0962. The barrier between the first two is K = 0.0071 MJ/m³. K is less than semilocal functionals usually miss by in an insulator, so which direction is easier isn't settled.", "In meV per magnetic atom, the energy along [1 0 −0.27] less that along b is made of +0.0120 from spin–orbit coupling in second variation and −0.0010 from the dipolar fields between the atoms (without a sample's shape). Half the change in each element's spin–orbit energy is Sr +0.0011, Mn −0.0081, Ge +0.0045, S +0.0139. That splits what two elements cause together equally between them, and would add up to the first part if second order were exact.", "Orbital moments are means over a site's atoms, projected on orthogonalised (Löwdin) atomic orbitals, in second variation, and positive where parallel to the atom's spin.", "The dipolar part is summed over the spin density of the run without spin–orbit coupling. It leaves out each atom's field on itself, taking an atom to be all the points that lie nearest to it. With touching spheres as the atoms, it would be +0.0006 meV per magnetic atom, in place of −0.0010.", "In its projected form, r²SCAN sees the spin density only along the direction that is being tested, so a tilt of the spins away from that direction has no exchange field.", "The finest k-mesh has 192 points, with a smearing of 0.05 eV. The directions are compared by their free energies at that smearing. The PAW data and the cutoff, of 528 eV, are the defaults of the DFT code."]}, "run_times": {"this_property": ["r²SCAN single point (20 atoms, 24 k-points, spin-polarised): 1.9 min on 4 vCPUs (Intel Xeon).", "NumPy and SciPy, dipolar sum over the spin density: 62 s on 4 vCPUs (Intel Xeon).", "r²SCAN single point with force-theorem magnetic anisotropy, continued from the converged state, 2 runs (20 atoms, 24 k-points, spin-polarised): 4.6 min and 17 min (192-point k-mesh for the non-self-consistent bands) on 4 vCPUs (Intel Xeon).", "Together these used 98 vCPU-minutes."]}}